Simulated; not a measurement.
{"formula": "Ba4RhO", "space_group": "P2/m", "property": "magnetic ground state among collinear orders", "method": {"name": "r²SCAN+rVV10", "program": "dft", "known_error": "On metals with no moment on V to Ni or in an f shell in our tests, it told rightly whether a magnet has a net moment or is an antiferromagnet in 4 of 7, gave moments to 7 of 18 that have no magnetic order, and made weak magnets' moments several times too large. Its competing phases and elements may have used any of our builds. Put on one zero, their energies agreed within 0.13 meV per atom in nine of ten, but about one magnetic run in fifty ended in another state."}, "notes": ["The moments are spins alone, and a site's is that within a sphere whose radius is about 0.4 of its atom's shortest bond.", "A label such as Ba1 counts that element's sites, in the structure's order.", "This is the lowest state found from 21 collinear starts."], "values": {"magnetic_order": "antiferromagnetic", "kind_of_order_is_decided_in_this_method": true, "net_moment_μB_per_formula_unit": 0.0, "site_moments_μB": {"Ba1": [0.01, -0.01]}}, "structure": {"cell": {"a": 7.315, "b": 4.233, "c": 7.281, "beta": 95.12}, "sites": [["Ba", "2m", 0.2029, 0, 0.3618], ["Ba", "2n", 0.223, 0.5, 0.8203], ["Rh", "1a", 0, 0, 0], ["O", "1f", 0, 0.5, 0.5]], "relaxed_in": "r²SCAN+rVV10", "starting_structure": "a calculated one from the Alexandria database"}, "ground_state": {"method": "r²SCAN+rVV10", "program": "dft", "energy_above_hull_meV_per_atom": null}, "notes_on_the_results": {"notes": ["The spin density's absolute value adds up to 1.03 μB per formula unit, and the moments within atomic spheres, without their signs, to 0.02. Before it's relaxed, this state lies 4.5 meV per atom below the one without spin, and 4.7 on a finer k-mesh. Another pattern of the spins is too close in energy to rank, so the pattern is in doubt, and with it the bands near the Fermi level. DFT often gives a metal weak moments that the real one lacks, so this one's may not be real.", "The energy above the hull has no value, since the competing phases weren't searched for spins that no one atom holds, which could lower them too. The crystal's state without spin lies at least 67 meV per atom above the hull, by our list of measured and predicted phases in the same method, and perhaps much more."]}}